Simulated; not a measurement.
{"formula": "KLaGeS4", "space_group": "P2_1", "property": "electric field gradients and quadrupole couplings", "method": {"name": "r²SCAN+rVV10", "program": "dft", "known_error": "In our tests on 74 crystals, 83 quadrupole couplings of various elements lay typically 10% from the measured ones, and within 25% four times in five, though small ones can be far off."}, "notes": ["The gradients are for atoms at rest. Vzz is the tensor's principal value of largest size. A coupling is the size of eQVzz/h, for the isotope's tabulated quadrupole moment Q (Stone, IAEA, INDC(NDS)-0833, 2021). A site's number counts its element's sites in the structure's order.", "The remaining notes are on the crystal's structure and ground state.", "The gap in r²SCAN+rVV10 is typically 20 to 30% too narrow, by our tests."], "values": {"sites": {"K": {"Vzz_1e21_V_per_m2": 0.81, "asymmetry": 0.31, "isotope": "39K", "quadrupole_coupling_size_MHz": 1.19, "highest_NQR_line_MHz": 0.603}, "La": {"Vzz_1e21_V_per_m2": -7.47, "asymmetry": 0.67, "Vzz_axis": "at 34° to its shortest bond (to S)", "isotope": "139La", "quadrupole_coupling_size_MHz": 37.2, "highest_NQR_line_MHz": 7.59}, "Ge": {"Vzz_1e21_V_per_m2": -3.01, "asymmetry": 0.51, "isotope": "73Ge", "quadrupole_coupling_size_MHz": 14.3, "highest_NQR_line_MHz": 2.33}, "S1": {"Vzz_1e21_V_per_m2": 15.0, "asymmetry": 0.08, "isotope": "33S", "quadrupole_coupling_size_MHz": 25.2, "highest_NQR_line_MHz": 12.6}, "S2": {"Vzz_1e21_V_per_m2": 12.3, "asymmetry": 0.15, "isotope": "33S", "quadrupole_coupling_size_MHz": 20.7, "highest_NQR_line_MHz": 10.4}, "S3": {"Vzz_1e21_V_per_m2": 12.5, "asymmetry": 0.06, "isotope": "33S", "quadrupole_coupling_size_MHz": 20.9, "highest_NQR_line_MHz": 10.5}, "S4": {"Vzz_1e21_V_per_m2": 12.7, "asymmetry": 0.05, "isotope": "33S", "quadrupole_coupling_size_MHz": 21.3, "highest_NQR_line_MHz": 10.6}}}, "structure": {"cell": {"a": 6.664, "b": 6.704, "c": 8.609, "beta": 107.6}, "sites": [["K", "2a", 0.2311, 0, 0.4347], ["La", "2a", 0.2674, 0.0132, 0.9451], ["Ge", "2a", 0.2837, 0.4869, 0.1884], ["S", "2a", 0.0865, 0.4844, 0.3496], ["S", "2a", 0.0912, 0.4485, 0.9292], ["S", "2a", 0.481, 0.7438, 0.7661], ["S", "2a", 0.4853, 0.7549, 0.2217]], "relaxed_in": "r²SCAN+rVV10", "starting_structure": "a calculated one from the Materials Project"}, "ground_state": {"method": "r²SCAN+rVV10", "program": "dft", "energy_above_hull_meV_per_atom": 0, "magnetic_order": "none"}, "run_times": {"this_property": ["r²SCAN+rVV10 single point with electric field gradients (14 atoms, 120 k-points): 15 s on 16 vCPUs (AMD EPYC)."]}}